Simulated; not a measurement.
{"formula": "MnAu3", "space_group": "P6_3/mmc", "property": "Bader charges", "method": {"name": "r²SCAN, with Bader's analysis of the density", "program": "our DFT code", "known_error": "In our tests on over 100 crystals, our DFT code's and VASP's mean charges of an element differed by 0.01 e in the median, and by about 0.3 e at most, in perchlorates, where our DFT code's match a calculation with all the electrons."}, "notes": ["A Bader charge is not an oxidation state: in a salt it's usually smaller, and in an alloy it also counts how the atoms share the space.", "Our own script averages the atoms' charges, and gives any maximum of the density on a bond between two like atoms of a non-metal or metalloid to those atoms.", "Electrons between the atoms, as in an electride, count as an atom's unless the density has a maximum there.", "The values leave out spin–orbit coupling.", "The remaining notes are on the crystal's structure and ground state.", "r²SCAN can give a metal moments that are too large, or that the real one lacks, and can choose the wrong order."], "caution": "The crystal's structure or ground state is in some doubt; see the notes after the results.", "structure": {"cell": {"a": 5.756, "c": 4.749}, "sites": [["Mn", "2c", "1/3", "2/3", 0.25], ["Au", "6h", 0.8313, 0.6626, 0.25]], "relaxed_in": "r²SCAN", "starting_structure": "a calculated one from the Materials Project"}, "values": {"mean_charges_e": {"Mn": 1.1, "Au": -0.37}, "mean_basin_volumes_Å3": {"Mn": 11.1, "Au": 19.0}}, "ground_state": {"method": "r²SCAN", "program": "our DFT code", "energy_above_hull_meV_per_atom": 22, "magnetic_order": "antiferromagnetic"}, "notes_on_the_results": {"notes": ["The remaining notes are on the crystal's structure and ground state.", "Another structure of this formula, one from OQMD in space group Pmmn, lies 12 meV per atom below the crystal.", "In its magnetic order, a distortion shifts atoms by up to 0.02 Å, which is averaged out in the structure that is given."]}, "run_times": {"this_property": ["Our DFT code, r²SCAN single point with Bader charges (32 atoms, 396 k-points, spin-polarised): 8.9 min on 16 vCPUs (Intel Xeon)."]}}